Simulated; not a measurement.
{"material": "amorphous In₇₁Zn₂₉ oxide", "nominal_atomic_percent": {"In": 30.15, "O": 57.54, "Zn": 12.31}, "how_its_cells_were_made": "The learned potential PET-MAD-S 1.6 cooled 6 melts of about 99 atoms (starting temperature 3100 to 3400 K) at 68 to 210 K/ps, with its pressure corrected to DFT's, to 45% of their starting temperature, and then to 300 K in a few ps. VASP, in r²SCAN+rVV10 without spin, then relaxed each glass's atoms and volume at 0 K. Springs kept the hot anions from pairing. So fast a quench leaves more disorder than a real glass has, and the composition may really crystallise or unmix.", "cell": "Number 5 of 6. One cell's values scatter about the glass's.", "atoms_in_the_cell": {"In": 30, "O": 57, "Zn": 12}, "structure": {"method": "A learned potential's quench, last relaxed in r²SCAN+rVV10 by our DFT code.", "cubic_cell_side_angstrom": 10.869, "positions_angstrom": {"In": [[9.05, 6.71, 2.09], [1.12, 3.08, 9.02], [5.62, 5.68, 4.27], [5.31, 7.05, 6.91], [8.51, 0.13, 5.3], [3.25, 8.49, 4.06], [8.93, 3.69, 0.09], [6.08, 4.56, 1.29], [5.65, 2.61, 5.95], [0.08, 2.77, 5.53], [0.74, 5.63, 10.75], [2.44, 5.16, 7.08], [8.62, 9.74, 1.83], [4.08, 1.42, 8.57], [1.0, 8.73, 1.09], [9.52, 0.84, 10.22], [3.22, 2.74, 0.97], [4.32, 10.11, 0.8], [0.19, 3.37, 2.41], [6.1, 4.02, 8.93], [0.67, 0.1, 7.02], [8.19, 7.97, 5.13], [3.01, 3.81, 4.2], [8.36, 4.66, 5.27], [6.56, 10.26, 8.45], [3.2, 6.19, 1.86], [3.75, 6.45, 9.7], [0.22, 9.92, 3.99], [9.74, 8.6, 9.46], [2.97, 0.74, 3.71]], "O": [[9.39, 0.15, 3.38], [4.37, 4.64, 2.79], [7.36, 4.91, 10.42], [1.05, 0.83, 5.05], [5.73, 6.18, 8.75], [10.19, 10.04, 0.36], [1.96, 9.85, 2.87], [7.11, 3.57, 7.14], [9.65, 1.27, 6.58], [2.05, 2.35, 2.73], [6.73, 10.68, 1.44], [4.47, 3.31, 7.86], [9.48, 3.13, 3.96], [0.61, 6.2, 6.55], [7.08, 6.34, 5.85], [8.39, 10.17, 9.24], [4.87, 6.15, 0.54], [10.41, 4.43, 9.46], [2.27, 7.12, 0.24], [1.0, 4.28, 4.27], [7.79, 7.84, 0.64], [4.27, 1.05, 1.84], [9.96, 9.15, 5.59], [8.81, 7.03, 8.44], [4.47, 10.25, 4.32], [4.91, 7.55, 4.9], [1.57, 3.21, 6.99], [5.11, 3.16, 10.84], [2.64, 0.03, 7.92], [10.51, 7.36, 0.06], [3.98, 5.04, 5.66], [9.4, 6.33, 4.27], [5.66, 0.84, 7.19], [6.96, 6.02, 2.58], [3.9, 2.15, 4.95], [7.39, 2.87, 1.52], [10.02, 4.99, 1.45], [2.25, 4.97, 9.21], [4.42, 8.42, 2.06], [10.31, 8.41, 2.57], [10.39, 2.3, 0.68], [2.57, 1.95, 10.03], [3.25, 7.09, 7.76], [6.63, 3.84, 4.42], [7.38, 8.8, 3.36], [9.69, 4.06, 6.73], [0.45, 9.21, 8.21], [8.14, 2.25, 9.53], [6.85, 1.12, 4.5], [5.25, 0.22, 9.98], [2.43, 9.81, 0.03], [1.93, 4.46, 1.2], [2.02, 6.88, 3.43], [1.99, 9.04, 5.73], [0.23, 1.14, 8.89], [7.29, 9.58, 6.27], [5.06, 9.03, 7.63]], "Zn": [[7.43, 6.75, 9.82], [6.13, 10.53, 3.3], [1.68, 0.12, 9.73], [5.4, 10.16, 5.95], [7.75, 2.4, 3.33], [8.69, 2.59, 7.69], [6.21, 7.75, 1.88], [9.97, 5.61, 7.85], [3.04, 9.06, 7.47], [6.16, 1.51, 0.63], [0.51, 8.08, 6.63], [0.5, 6.17, 4.49]]}}, "density": {"method": "The volume that VASP's r²SCAN+rVV10 gave after the learned potential's quench.", "known_error": "It was 4% from the measured density (root mean square) in 45 oxide glasses and dense films.", "g_per_cm3": 6.65}, "thermal_conductivity": {"method": "Calculated by the harmonic theory of Allen and Feldman, in r²SCAN+rVV10 without spin, by our plane-wave PAW DFT code. That relaxed the cell's atoms again at its volume, to 0.003 eV/Å, and found its force constants by perturbation theory, at 500 eV and Γ. They were interpolated to 4×4×4 wavevectors, with the long-ranged forces of the Born charges. A mode's diffusivity sums its couplings to the others by the heat flux, and we gave that sum's delta function a Gaussian's standard deviation of 1 meV, which is four spacings of the lower half of the modes. The modes have Bose–Einstein statistics, and the structure is frozen at every temperature. Anharmonicity, the long free paths of sound waves, any electrons' heat and a film's interfaces are left out.", "known_error": "It usually reads low, and it failed its check on films. For about 55 bulk oxide glasses at room temperature, it gave a median 0.8 of the measured value, and 0.65 to 1.1 for eight in ten. About a quarter of those were measured as diffusivities, which we multiplied by our own heat capacities. For 19 oxide and nitride films the median was 0.8 too, but that range was 0.5 to 1.6, and it predicted the changes between one laboratory's films no better than assuming none. In–Zn and In–Ga–Zn oxides read 0.45 to 0.75, and no oxide of Hf or Zr could be checked. Other temperatures are nearly unchecked, and the cold values can be much lower still, as Si₃N₄'s was at 100 K.", "at_300_k_w_per_m_k": 0.799, "along_x_y_and_z_at_300_k_w_per_m_k": [0.81, 0.801, 0.786], "by_temperature_w_per_m_k": {"100 K": 0.448, "150 K": 0.589, "200 K": 0.687, "250 K": 0.753, "300 K": 0.799, "400 K": 0.853, "500 K": 0.881, "600 K": 0.898}}, "dielectric_response": {"method": "Perturbation theory in r²SCAN+rVV10 by our DFT code, on a shifted 2×2×2 mesh, with the ions' part from the harmonic modes at Γ. One soft mode can dominate that part in a cell.", "known_error": "These weren't themselves checked against measurements. In 356 oxide cells both constants were a median 2% above those of a method in VASP, whose static constant erred by about 25% against measured oxides. That one was 1.6 to 1.8 times too high for five of nine films with much La or Zr, and only 0.4 to 0.6 of the four highest measured constants, those of Nb₂O₅, SrTa₂O₆, LaLuO₃ and a bismuth borate.", "electronic_dielectric_constant": 4.56, "static_dielectric_constant": 15.3, "mean_born_charges_e": {"In": 3.23, "O": -2.15, "Zn": 2.15}}, "notes_on_the_results": {"remarks": ["2 of the 6 melts showed Bragg peaks at first, and ended amorphous only when cooled again, faster."]}, "run_times": ["r²SCAN+rVV10 relaxation, perturbation theory with a field and Allen–Feldman sums in our DFT code (99 atoms): 724 s on 16 vCPUs (AMD EPYC)."]}